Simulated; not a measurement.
{"formula": "TiTaCo", "space_group": "Fmmm", "property": "magnetic ground state among collinear orders", "method": {"name": "r²SCAN", "program": "dft", "known_error": "On metals with no moment on V to Ni or in an f shell in our tests, it told rightly whether a magnet has a net moment or is an antiferromagnet in 4 of 7, gave moments to 7 of 18 that have no magnetic order, and made weak magnets' moments several times too large. Its competing phases and elements may have used any of our builds. Put on one zero, their energies agreed within 0.13 meV per atom in nine of ten, but about one magnetic run in fifty ended in another state."}, "notes": ["The moments are spins alone, and a site's is that within a sphere whose radius is about 0.4 of its atom's shortest bond.", "The values with spin–orbit coupling rest on a further run, with no atom moved and the spins started along c. All the others leave it out.", "r²SCAN puts the magnetic metals Cr, Fe and Co too low in energy beside many of their compounds, so one that has been made can seem unstable, most of all where that element is among its competing phases."], "caution": "Some of these results are doubtful; see the notes after them.", "values": {"magnetic_order": "ferromagnetic", "kind_of_order_is_decided_in_this_method": false, "net_moment_μB_per_formula_unit": 0.2, "magnetisation_T": 0.052, "site_moments_μB": {"Ti": 0.24, "Ta": -0.07, "Co": -0.04}, "spin_polarisation_at_fermi_level_percent": -10, "with_spin_orbit": {"sizes_of_spin_moments_μB": {"Ti": 0.24}, "net_spin_moment_μB_per_formula_unit": 0.19}, "without_it_on_the_same_k_points": {"sizes_of_spin_moments_μB": {"Ti": 0.24}, "net_spin_moment_μB_per_formula_unit": 0.18}, "list_of_orders": [{"order": "parallel spins", "energy_meV_per_magnetic_atom": 0}, {"order": "no moments", "energy_meV_per_magnetic_atom": 5.3}]}, "structure": {"cell": {"a": 5.038, "b": 8.389, "c": 8.493}, "sites": [["Ti", "8i", 0, 0, 0.1657], ["Ta", "8h", 0, 0.3366, 0], ["Co", "8f", 0.25, 0.25, 0.25]], "relaxed_in": "r²SCAN", "starting_structure": "a calculated one from the Alexandria database"}, "ground_state": {"method": "r²SCAN", "program": "dft", "energy_above_hull_meV_per_atom": 109}, "notes_on_the_results": {"notes": ["By their coarse meshes of k-points, the list's energies can be several meV off.", "The polarisation is averaged over about 0.1 eV, and is negative since it favours the minority spin.", "The magnetic order is undecided, since the lowest states are too close to rank with confidence. The values are for one of them. DFT often gives a metal weak moments that the real one lacks, so this one's may not be real.", "This is the lowest state found from seven collinear starts. The list's distances and energies, per Ti, are from rougher runs with fewer k-points, on the structure relaxed from parallel spins. With the two compared states relaxed and with the full k-points, the best other state lies 3.7 meV per Ti higher."]}}